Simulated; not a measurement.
{"formula": "Ac4CuO7", "space_group": "C2/m", "property": "electric field gradients and quadrupole couplings", "method": {"name": "r²SCAN+U (U = 3 eV on Cu)", "program": "dft", "known_error": "In our tests on 74 crystals, none a known magnet or with a U, 83 quadrupole couplings lay typically 10% from the measured ones, but small ones can be far off, and in four salts with nearly degenerate d orbitals Fe's Mössbauer splittings were mostly 1.6 to 3 times too large."}, "notes": ["The gradients are for atoms at rest. Vzz is the tensor's principal value of largest size. A coupling is the size of eQVzz/h, for the isotope's tabulated quadrupole moment Q (Stone, IAEA, INDC(NDS)-0833, 2021). A site's number counts its element's sites in the structure's order.", "We haven't compared a gradient at Ac1 and Ac2 with measurement, so the known error doesn't cover it.", "The gradients are those of the magnetic state, whose order, uneven filling of the orbitals or slight distortion can give a site a gradient or an asymmetry that the structure's symmetry forbids. Where it makes a site's atoms differ, the largest is given. An NQR line leaves out the hyperfine field of that order, which would split it.", "The values leave out spin–orbit coupling.", "The remaining notes are on the crystal's structure and ground state.", "In our tests on ten oxides and oxychlorides of divalent Cu, the gap in r²SCAN with a U missed measured ones by 0.4 eV on average, and was from 1.0 too narrow to 0.4 too wide.", "r²SCAN+U can choose the wrong magnetic order, or give one to a crystal that really has none."], "caution": "The crystal's structure or ground state is in some doubt; see the notes after the results.", "structure": {"cell": {"a": 13.865, "b": 4.176, "c": 9.504, "beta": 132.93}, "sites": [["Cu", "2a", 0, 0, 0], ["Ac", "4i", 0.2573, 0, 0.8512], ["Ac", "4i", 0.4181, 0, 0.6207], ["O", "2b", 0, 0.5, 0], ["O", "4i", 0.0801, 0, 0.8969], ["O", "4i", 0.2057, 0, 0.5574], ["O", "4i", 0.3665, 0, 0.2974]], "relaxed_in": "r²SCAN+U (U = 3 eV on Cu)", "starting_structure": "a calculated one from the Alexandria database"}, "values": {"sites": {"Cu": {"Vzz_1e21_V_per_m2": 5.07, "asymmetry": 0.07, "Vzz_axis": "along b (towards a neighbouring O)", "isotope": "63Cu", "quadrupole_coupling_size_MHz": 27.0, "highest_NQR_line_MHz": 13.5}, "Ac1": {"Vzz_1e21_V_per_m2": 30.1, "asymmetry": 0.44}, "Ac2": {"Vzz_1e21_V_per_m2": -22.4, "asymmetry": 0.72}, "O1": {"Vzz_1e21_V_per_m2": 11.2, "asymmetry": 0.37, "isotope": "17O", "quadrupole_coupling_size_MHz": 6.94, "highest_NQR_line_MHz": 2.03}, "O2": {"Vzz_1e21_V_per_m2": 6.95, "asymmetry": 0.29, "isotope": "17O", "quadrupole_coupling_size_MHz": 4.3, "highest_NQR_line_MHz": 1.27}, "O3": {"Vzz_1e21_V_per_m2": 1.0, "asymmetry": 0.26, "isotope": "17O", "quadrupole_coupling_size_MHz": 0.616, "highest_NQR_line_MHz": 0.182}, "O4": {"Vzz_1e21_V_per_m2": 1.76, "asymmetry": 0.04, "isotope": "17O", "quadrupole_coupling_size_MHz": 1.09, "highest_NQR_line_MHz": 0.328}}}, "ground_state": {"method": "r²SCAN+U", "program": "dft", "energy_above_hull_meV_per_atom": 5, "magnetic_order": "antiferromagnetic"}, "notes_on_the_results": {"notes": ["By Löwdin's projections, Cu's d orbitals hold 9.37 electrons, and dxy + dx²−y² − (dxz + dyz)/2 − dz² is +0.17, with z along the axis of Vzz. These counts move charge from anions to cations, so they compare only between sites with like neighbours, and to about 0.03 electron. A positive imbalance makes Vzz more positive, but uneven p orbitals, which aren't counted, often outweigh it.", "The remaining notes are on the crystal's structure and ground state.", "The electrons with a U may settle in several states, and this is the lowest that a search found in this cell."]}, "run_times": {"this_property": ["r²SCAN+U single point with electric field gradients (24 atoms, 100 k-points, spin-polarised): 71 s on 16 vCPUs (Intel Xeon).", "r²SCAN+U single point (24 atoms, 100 k-points, spin-polarised): 2.1 min on 16 vCPUs (Intel Xeon).", "Together these used 53 vCPU-minutes."]}}